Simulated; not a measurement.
{"formula": "Zn2TeSe", "space_group": "I-42d", "property": "point defect", "of": {"defect": "F on Te's site"}, "method": {"name": "HSE06 supercell at one k-point, with the atoms held where r²SCAN+rVV10 left them after a search in PBEsol, and corrected for its size", "program": "VASP 6.6.1, with our DFT code for the band gap and the permittivities, and pydefect 0.10.1 for the correction", "known_error": "Twenty donors' levels were 0.13 eV from measured ones on average, but the eight deeper than 0.1 eV were 0.3 off and the worst 1.2."}, "notes": ["Charges from +1 to −3 were calculated, in a supercell of 48 atoms whose images lie 11.0 Å apart. There, at one mean-value k-point, away from Γ, VASP relaxed 19 defect structures with PBEsol, and then, with r²SCAN+rVV10, the best at each charge that the defect held. A relaxation stops, often at its first step in the second functional, once it is predicted to gain under 4 meV more in the first or 8 meV in the second, and that gain is counted. One that runs out of steps may have up to 50 meV left. The size correction (after Kumagai and Oba) uses a static permittivity of 10.0.", "Only the nearest neighbours are listed, so longer bonds may be left out.", "The remaining notes are on the crystal's structure and ground state.", "The gap in r²SCAN+rVV10 is typically 20 to 30% too narrow, by our tests.", "With spin–orbit coupling a gap in r²SCAN+rVV10 is usually too narrow, so it needn't be nearer the real one than the gap without."], "structure": {"cell": {"a": 5.861, "c": 11.712}, "sites": [["Zn", "8d", 0.274, 0.25, 0.125], ["Te", "4a", 0, 0, 0], ["Se", "4b", 0, 0, 0.5]], "relaxed_in": "r²SCAN+rVV10", "starting_structure": "a calculated one from the Alexandria database"}, "values": {"host_band_gap_eV": 2.28, "stable_charges": [1, -1], "transition_levels": [{"charges": "+1/-1", "above_valence_band_eV": 1.64, "below_conduction_band_eV": 0.65}]}, "ground_state": {"method": "r²SCAN+rVV10", "program": "our DFT code", "energy_above_hull_meV_per_atom": 14, "magnetic_order": "none"}, "notes_on_the_results": {"notes": ["VASP then ran HSE06 on four of the defect's structures and on the perfect cell, with the atoms held. Those are the states that were stable in r²SCAN or might become so, and the hybrid hasn't tested any other charge. The valence-band top is the perfect cell's highest level, moved by r²SCAN's step from its k-point to the true top, and the gap of 2.3 eV is HSE06's by our DFT code. These values leave out spin–orbit coupling, which narrows the ground state's gap by 0.19 eV.", "As the Fermi level rises through the gap, the defect's charge goes from +1 to −1. (+1/−1) lies 1.64 eV above the valence-band top and 0.65 eV below the conduction-band bottom. It takes more than one electron at once (negative U), and there the charge 0 lies 0.54 eV higher.", "Counting from the valence-band top, the study from r²SCAN+rVV10's energies, in the same gap, has (+1/−1) at 1.45 eV.", "At a charge of +1, it has 2 Zn at 2.01 Å, where Te had 4 Zn at 2.62 Å (of which 2 Zn are now 3.57 to 3.72 Å away), and lies 0.8 Å off the site. At a charge of −1, it has 2 Zn at 1.99 to 2.02 Å, where Te had 4 Zn at 2.62 Å (of which 2 Zn are now 2.93 to 3.18 Å away), and lies 1.2 Å off the site, and one Zn atom has moved 1.3 Å off its site.", "The remaining notes are on the crystal's structure and ground state.", "An estimate puts this formula's other structure higher. It rests on a stored DFT result in our DFT code's r²SCAN, shifted by a fit to the scale of our DFT code's r²SCAN+rVV10. Only the shift depends on a structure that a learned potential relaxed."]}, "run_times": {"this_property": ["Our DFT code, r²SCAN single point, 2 runs (8 atoms): 8 s (75 k-points) and 12 s (200 k-points) on 4 vCPUs (AMD EPYC).", "Our DFT code, r²SCAN single point with band energies, 3 runs (8 atoms): from 9 s (75 k-points, bands at 13 k-points) to 35 s (75 k-points, bands at 49 k-points) on 4 vCPUs, summing to 61 s.", "Our DFT code, HSE06 single point with band energies (8 atoms, 75 k-points, bands at 1 k-point): 37 s on 16 vCPUs (AMD EPYC).", "Our DFT code, r²SCAN DFPT Γ-point phonons, permittivity and Born charges with their ground state (8 atoms, 75 k-points, 7×7×7 k-mesh for the density and further k-points of its own for the field's response): 44 s on 16 vCPUs (AMD EPYC).", "pydefect, finite-size charge corrections, 24 runs: 2 to 4 s each on 4 vCPUs, summing to 57 s.", "Its runs, timed or not, include those on the perfect crystal, and the semilocal search for the defect's structures."]}}